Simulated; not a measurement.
{"material": "amorphous SiO₂/largely crystalline HfO₂ with an oxide layer of 75% V and 25% Ca", "family": "dipole layers between amorphous silica and largely crystalline hafnia", "design": {"dopant": "Ca", "codopant": "V", "share": 75}, "added_cations_1e14_per_cm2": {"Ca": 1.81, "V": 5.44}, "method": "Learned potentials made this structure. NEP89 quenched the two films, and PET-MAD relaxed them, and then, with every mass set to 25 u, melted the middle of the stack at 5000 K, held it at 3200 K for 4.5 ps, cooled it to 1400 K in 9 ps and then to 100 K, and relaxed it. r²SCAN at 500 eV (PAW, Γ point, dipole correction) then relaxed it for up to 12 steps, towards 0.12 eV/Å. Atoms tagged 0 stayed where the potentials put them, and those tagged 2 moved as one body. The undoped stacks' and crystalline oxides' values were calculated beforehand in the DFT code, with the same PAW files. A threshold shift is the vacuum step of a blank, which is the same stack with a layer of HfO₂, less this stack's.", "check_against_measurements": "This method missed its check: for six elements, differences between mean shifts were 0.32 V off, where 0.25 was allowed and predicting no change gives 0.44. That supports a large change's direction, and not its size. The other quantities are unchecked. No measured shift was compared for Ca. No measured shift was compared for V.", "limits": "There is no silicon channel, gate metal or fixed charge, and the layer was put at the interface by hand. The potentials have no explicit long-range electrostatics. PET-MAD's energies favour large dipoles more than r²SCAN's do, so it probably exaggerates differences between layers. The slab's free faces can set its gap. The melt's height is fixed by an assumed volume for each oxide, which the added thickness mostly repeats.", "note": "This is one small glass. Its step scatters from glass to glass by 0.6 to 1.2 V, depending on the layer, so only the mean of many is a prediction. A state's shares are as the DFT code divides it among the atoms, and another division would give other shares.", "zero_of_the_shifts": "The blank only adds HfO₂ to HfO₂, which should shift nothing, yet its vacuum step lies 0.26 ± 0.05 V from that of the stack with no layer, for an unknown cause. So the zero of these shifts is unsure by about that much, and those from the blank were mostly more negative than the measured ones.", "threshold_shift_of_all_cells_V": {"mean": -0.392, "standard_error": 0.072, "cells": 125, "mean_from_the_stack_with_no_layer": -0.116}, "r2SCAN": {"vacuum_step_hafnia_less_silica_eV": -0.297, "slab_gap_eV": 1.741, "highest_filled_state_shares": {"O": 0.94, "Si": 0.0, "Hf": 0.06, "V": 0.0, "Ca": 0.0}, "lowest_empty_state_shares": {"O": 0.27, "Si": 0.0, "Hf": 0.01, "V": 0.72, "Ca": 0.0}, "threshold_shift_V": -0.669, "largest_force_left_eV_per_angstrom": 0.098, "dopants": {"Ca": {"effective_coordination_number": 4.74, "oxygen_bond_angstrom": 2.33, "share_of_its_oxygens_on_Si": 0.64, "share_of_its_oxygens_on_Hf": 0.18}, "V": {"effective_coordination_number": 3.74, "oxygen_bond_angstrom": 1.709, "share_of_its_oxygens_on_Si": 0.14, "share_of_its_oxygens_on_Hf": 0.55}}, "Si_O_Si_bridges": 45, "oxygens_on_one_Si": 6, "O_O_bonds": 0}, "HSE06_on_that_structure": {"vacuum_step_hafnia_less_silica_eV": -0.3, "slab_gap_eV": 2.808}, "structure_from_the_learned_potentials": {"cell_angstrom": [10.5, 10.5, 30.0], "elements": "O Si Si Si O O O Si O O O O O O O Si O O Si Si O O Si O O Si O O Si O Si O Si O Si O O O Si O O O O O Si Si O O O Si O O O O Si O O Si O O O O O Si O Si O Si Si Si O O O O Hf O O O Hf Hf O Hf O Hf Hf O O Hf O O O O Hf O O O O Hf Hf O O O Hf O O Hf O O O O Hf O Hf Hf O O Hf Hf Hf O O O O O O O O O Hf O O Hf Hf Hf Hf O O O O Hf O O O O O O V O O O V Ca O O O O O V V O O O V O V Ca O O O", "tags": "0001010110010101001110110111000101111000000100001001010101111010110001011212121111122222121211121222222211212221121212112122121111212212112221111111111111111111111111111", "positions_angstrom": [[7.743, 0.365, 5.731], [9.655, 6.299, 8.35], [7.18, 1.645, 6.606], [8.671, 6.776, 11.303], [1.966, 5.513, 5.933], [2.762, 3.846, 9.898], [10.245, 7.582, 7.565], [2.67, 9.642, 10.444], [1.917, 0.479, 11.028], [6.762, 8.245, 5.537], [7.498, 1.3, 8.184], [9.854, 0.222, 10.669], [8.402, 5.485, 7.699], [5.845, 10.372, 12.783], [0.429, 5.288, 8.272], [9.461, 9.713, 11.897], [3.124, 0.401, 6.958], [3.268, 7.054, 7.695], [1.694, 8.55, 12.895], [1.724, 3.72, 11.111], [7.18, 6.127, 11.244], [9.973, 4.476, 5.98], [5.622, 6.568, 11.247], [5.655, 8.135, 11.54], [5.882, 6.712, 7.524], [0.559, 5.732, 12.882], [8.663, 8.389, 11.441], [6.905, 10.138, 10.333], [1.796, 0.036, 7.827], [5.55, 1.588, 6.407], [4.544, 6.226, 8.282], [2.224, 8.373, 11.32], [3.195, 3.532, 8.374], [9.354, 6.567, 9.874], [1.359, 3.026, 13.829], [0.748, 4.545, 13.978], [10.136, 0.83, 17.128], [1.057, 1.199, 8.722], [6.973, 10.341, 8.733], [4.412, 6.795, 5.397], [4.245, 4.676, 7.9], [9.366, 8.758, 5.545], [4.045, 2.17, 8.483], [4.806, 5.876, 12.477], [7.913, 9.271, 6.126], [8.308, 4.665, 6.302], [7.144, 5.593, 5.498], [2.264, 9.379, 8.873], [0.762, 2.231, 19.031], [2.872, 6.86, 6.118], [5.365, 10.351, 8.375], [4.81, 6.336, 9.871], [7.734, 9.245, 7.774], [4.205, 10.117, 10.759], [6.051, 6.814, 5.912], [0.49, 2.723, 10.705], [7.751, 3.126, 6.276], [7.116, 10.016, 13.787], [0.229, 9.317, 12.805], [2.7, 9.422, 13.725], [1.376, 7.029, 13.394], [1.903, 3.441, 7.362], [9.513, 6.109, 12.508], [0.908, 4.65, 6.839], [1.178, 5.188, 11.474], [5.658, 9.696, 11.3], [0.64, 10.018, 6.856], [0.274, 8.526, 6.365], [4.538, 0.976, 7.525], [0.63, 1.176, 10.296], [1.712, 7.989, 5.727], [7.188, 8.448, 14.164], [5.959, 4.135, 20.965], [2.171, 5.857, 22.782], [9.92, 2.267, 20.538], [10.144, 2.361, 22.575], [3.18, 9.403, 19.024], [2.172, 9.357, 22.784], [4.638, 2.441, 20.513], [4.747, 5.932, 20.439], [4.149, 6.775, 15.382], [10.168, 5.837, 20.486], [8.452, 10.46, 12.939], [3.638, 9.356, 24.182], [6.302, 0.613, 23.08], [7.417, 2.364, 22.782], [4.889, 5.862, 22.598], [6.302, 7.611, 23.08], [7.059, 7.475, 16.928], [4.932, 0.61, 24.554], [9.021, 6.576, 15.289], [7.748, 4.113, 24.599], [1.997, 7.71, 19.253], [6.038, 7.63, 20.838], [0.838, 4.038, 20.849], [7.414, 9.362, 22.785], [0.866, 0.725, 20.947], [3.637, 2.355, 24.182], [8.894, 2.361, 24.163], [10.186, 7.611, 24.529], [7.746, 0.614, 24.598], [10.143, 5.86, 22.575], [3.636, 5.856, 24.18], [4.889, 9.361, 22.599], [9.818, 9.017, 16.098], [3.852, 2.8, 16.335], [2.489, 7.605, 24.598], [5.948, 0.618, 20.973], [2.49, 4.106, 24.598], [4.933, 7.607, 24.555], [1.058, 0.606, 23.063], [3.849, 6.674, 18.435], [1.948, 0.568, 19.294], [1.057, 4.106, 23.06], [3.489, 0.798, 20.592], [2.489, 0.606, 24.603], [7.235, 4.042, 19.213], [8.894, 5.86, 24.162], [1.81, 3.909, 18.804], [3.547, 4.172, 19.996], [10.188, 4.108, 24.531], [8.786, 4.14, 20.448], [10.185, 0.611, 24.53], [4.933, 4.11, 24.556], [0.766, 9.356, 18.658], [4.89, 2.363, 22.599], [8.588, 0.82, 20.731], [0.264, 3.716, 17.126], [4.6, 9.382, 20.501], [6.552, 5.704, 14.69], [2.172, 2.355, 22.784], [7.154, 7.714, 18.936], [1.057, 7.607, 23.06], [8.893, 9.36, 24.162], [7.271, 0.621, 19.375], [7.416, 5.861, 22.783], [8.536, 2.308, 18.619], [1.921, 7.312, 16.959], [7.747, 7.611, 24.597], [6.302, 4.112, 23.081], [10.142, 9.361, 22.575], [0.843, 7.477, 20.897], [8.368, 9.553, 18.447], [6.044, 2.336, 19.083], [8.769, 6.921, 19.634], [2.355, 2.51, 15.016], [9.899, 9.747, 17.552], [0.316, 1.888, 13.553], [8.272, 4.602, 17.533], [7.224, 0.416, 15.107], [4.913, 5.667, 14.233], [3.494, 0.905, 13.451], [2.396, 3.096, 12.48], [3.485, 7.537, 20.719], [1.078, 5.806, 18.966], [5.997, 9.468, 19.05], [3.114, 2.144, 18.148], [9.175, 3.217, 17.139], [7.547, 7.106, 15.331], [8.468, 2.566, 15.72], [6.223, 5.81, 19.016], [2.892, 4.64, 17.046], [3.232, 6.363, 16.87], [6.522, 2.854, 13.832], [6.527, 2.188, 15.265], [9.73, 0.631, 14.859], [4.248, 4.252, 14.64], [5.864, 3.266, 16.508], [4.812, 1.39, 15.276]]}, "structure_after_r2SCAN": {"cell_angstrom": [10.5, 10.5, 30.0], "elements": "O Si Si Si O O O Si O O O O O O O Si O O Si Si O O Si O O Si O O Si O Si O Si O Si O O O Si O O O O O Si Si O O O Si O O O O Si O O Si O O O O O Si O Si O Si Si Si O O O O Hf O O O Hf Hf O Hf O Hf Hf O O Hf O O O O Hf O O O O Hf Hf O O O Hf O O Hf O O O O Hf O Hf Hf O O Hf Hf Hf O O O O O O O O O Hf O O Hf Hf Hf Hf O O O O Hf O O O O O O V O O O V Ca O O O O O V V O O O V O V Ca O O O", "tags": "0001010110010101001110110111000101111000000100001001010101111010110001011212121111122222121211121222222211212221121212112122121111212212112221111111111111111111111111111", "positions_angstrom": [[7.743, 0.365, 5.731], [9.655, 6.299, 8.35], [7.18, 1.645, 6.606], [8.641, 6.85, 11.286], [1.966, 5.513, 5.933], [2.76, 3.865, 9.893], [10.245, 7.582, 7.565], [2.642, 9.695, 10.443], [1.881, 0.529, 11.025], [6.762, 8.245, 5.537], [7.498, 1.3, 8.184], [9.812, 0.294, 10.661], [8.402, 5.485, 7.699], [5.767, 10.515, 12.733], [0.429, 5.288, 8.272], [9.414, 9.788, 11.896], [3.124, 0.401, 6.958], [3.268, 7.054, 7.695], [1.654, 8.644, 12.891], [1.692, 3.781, 11.086], [7.143, 6.216, 11.262], [9.973, 4.476, 5.98], [5.589, 6.664, 11.245], [5.617, 8.238, 11.498], [5.882, 6.712, 7.524], [0.541, 5.829, 12.847], [8.636, 8.463, 11.406], [6.889, 10.211, 10.333], [1.796, 0.036, 7.827], [5.55, 1.588, 6.407], [4.544, 6.226, 8.282], [2.199, 8.438, 11.326], [3.195, 3.532, 8.374], [9.318, 6.599, 9.858], [1.27, 3.131, 13.799], [0.701, 4.657, 13.95], [9.98, 1.2, 17.085], [1.057, 1.199, 8.722], [6.973, 10.341, 8.733], [4.412, 6.795, 5.397], [4.245, 4.676, 7.9], [9.366, 8.758, 5.545], [4.045, 2.17, 8.483], [4.744, 6.034, 12.48], [7.913, 9.271, 6.126], [8.308, 4.665, 6.302], [7.144, 5.593, 5.498], [2.264, 9.379, 8.873], [0.611, 2.676, 18.981], [2.872, 6.86, 6.118], [5.365, 10.351, 8.375], [4.807, 6.373, 9.864], [7.734, 9.245, 7.774], [4.168, 10.204, 10.706], [6.051, 6.814, 5.912], [0.465, 2.787, 10.65], [7.751, 3.126, 6.276], [7.021, 10.18, 13.755], [0.188, 9.39, 12.779], [2.666, 9.522, 13.706], [1.354, 7.118, 13.378], [1.903, 3.441, 7.362], [9.498, 6.195, 12.478], [0.908, 4.65, 6.839], [1.168, 5.259, 11.447], [5.612, 9.797, 11.27], [0.64, 10.018, 6.856], [0.274, 8.526, 6.365], [4.538, 0.976, 7.525], [0.602, 1.227, 10.289], [1.712, 7.989, 5.727], [7.033, 8.621, 14.157], [5.8, 4.577, 20.917], [1.995, 6.315, 22.74], [9.769, 2.711, 20.498], [9.968, 2.82, 22.534], [3.019, 9.827, 18.987], [1.996, 9.816, 22.743], [4.486, 2.869, 20.48], [4.595, 6.36, 20.402], [3.992, 7.062, 15.319], [10.022, 6.279, 20.448], [8.388, 10.542, 12.915], [3.462, 9.814, 24.141], [6.126, 1.071, 23.039], [7.242, 2.822, 22.742], [4.714, 6.32, 22.557], [6.126, 8.069, 23.039], [6.983, 7.821, 16.907], [4.757, 1.068, 24.514], [8.922, 6.848, 15.267], [7.572, 4.571, 24.558], [1.849, 8.124, 19.202], [5.886, 8.068, 20.793], [0.686, 4.485, 20.805], [7.239, 9.821, 22.744], [0.693, 1.171, 20.893], [3.462, 2.814, 24.141], [8.719, 2.82, 24.122], [10.011, 8.07, 24.488], [7.57, 1.072, 24.556], [9.967, 6.319, 22.534], [3.461, 6.314, 24.139], [4.714, 9.82, 22.558], [9.638, 9.366, 16.086], [3.71, 3.089, 16.309], [2.314, 8.064, 24.557], [5.776, 1.068, 20.92], [2.314, 4.565, 24.557], [4.757, 8.066, 24.514], [0.882, 1.065, 23.022], [3.684, 7.05, 18.361], [1.79, 0.996, 19.253], [0.882, 4.564, 23.019], [3.32, 1.235, 20.548], [2.313, 1.064, 24.562], [7.086, 4.491, 19.174], [8.719, 6.318, 24.121], [1.661, 4.34, 18.773], [3.391, 4.598, 19.944], [10.012, 4.566, 24.49], [8.646, 4.587, 20.379], [10.009, 1.069, 24.489], [4.757, 4.568, 24.515], [0.616, 9.76, 18.611], [4.715, 2.821, 22.558], [8.407, 1.296, 20.685], [0.035, 4.11, 17.049], [4.438, 9.822, 20.458], [6.391, 5.906, 14.776], [1.996, 2.813, 22.743], [7.002, 8.146, 18.918], [0.881, 8.066, 23.019], [8.718, 9.819, 24.122], [7.101, 1.064, 19.334], [7.241, 6.32, 22.742], [8.391, 2.736, 18.556], [1.737, 7.682, 16.898], [7.572, 8.069, 24.556], [6.126, 4.57, 23.04], [9.967, 9.819, 22.534], [0.694, 7.916, 20.832], [8.208, 9.981, 18.421], [5.898, 2.787, 19.042], [8.619, 7.348, 19.582], [2.218, 2.629, 15.019], [9.738, 10.121, 17.528], [0.198, 2.035, 13.479], [8.026, 4.979, 17.413], [7.09, 0.651, 15.02], [4.77, 5.899, 14.246], [3.421, 1.026, 13.479], [2.334, 3.159, 12.468], [3.339, 7.958, 20.65], [0.913, 6.224, 18.91], [5.823, 9.907, 18.997], [2.973, 2.521, 18.125], [8.96, 3.6, 17.053], [7.425, 7.319, 15.345], [8.259, 2.85, 15.651], [6.07, 6.248, 18.969], [2.73, 4.985, 16.995], [3.045, 6.721, 16.813], [6.284, 3.058, 13.749], [6.357, 2.431, 15.202], [9.519, 0.946, 14.855], [4.031, 4.508, 14.63], [5.71, 3.541, 16.42], [4.67, 1.612, 15.307]]}, "run_times": ["melt and quench of 2 cells with the learned potential PET-MAD, 64 runs (169 atoms): 3,159 to 12,857 s each on 4 vCPUs (AMD EPYC, Intel Xeon).", "r²SCAN relaxation, 128 runs (169 atoms): 112 to 1,063 s each on 16 vCPUs (AMD EPYC, Intel Xeon).", "HSE06 single point, 4 runs (169 atoms): 953 to 1,256 s each on 16 vCPUs (AMD EPYC, Intel Xeon)."]}